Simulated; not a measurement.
{"formula": "CoGa2S4", "space_group": "I-4", "property": "refractive index and optical absorption", "method": {"name": "r²SCAN by independent particles, moved to HSE06's gap, without excitons, local fields, phonons or spin–orbit coupling", "program": "dft", "known_error": "We have no test on magnets, and in our tests on 54 other crystals with direct gaps over 1.2 eV, it missed the refractive index measured below the gap by 3% on average."}, "notes": ["In a magnet one shift for all transitions is crude, and those within an ion's own shell, which colour many such crystals, are missing.", "HSE06 can open a false gap in a magnetic chalcogenide, pnictide or intermetallic compound of V, Cr, Fe, Co or Ni that is really a metal, or make a real gap far too wide: in one of our tests three times the measured one.", "The onsets share the error of HSE06's gap. In our tests on 44 magnetic insulators of 3d metals, HSE06 missed the measured gap, mostly an edge of absorption, by 0.7 eV on average, and was usually too wide.", "The remaining notes are on the crystal's structure and ground state.", "r²SCAN can choose the wrong magnetic order, or give one to a crystal that really has none."], "caution": "Some of these results are doubtful; see the notes after them.", "structure": {"cell": {"a": 5.275, "c": 10.403}, "sites": [["Co", "2a", 0, 0, 0], ["Ga", "2b", 0, 0, 0.5], ["Ga", "2c", 0, 0.5, 0.25], ["S", "8g", 0.2452, 0.2546, 0.872]], "relaxed_in": "r²SCAN", "starting_structure": "a calculated one from the Materials Project"}, "values": {"refractive_index_at_long_wavelengths": 2.33, "electronic_permittivity": 5.43, "refractive_index_at_589_nm": 2.44, "refractive_index_at_589_nm_by_polarisation": {"across c": 2.45, "along c": 2.41}, "birefringence_at_long_wavelengths": 0.03, "birefringence_at_589_nm": 0.043, "abbe_number": 15, "onset_of_direct_absorption_at_1_per_μm_eV": 3.26, "onset_above_band_gap_eV": 0.16, "onset_of_direct_absorption_at_10_per_μm_eV": 3.41, "direct_absorption_at_589_nm_per_μm": 0, "efficiency_of_an_ideal_solar_cell_0.5_μm_thick_by_direct_absorption_percent": 2.3}, "ground_state": {"method": "r²SCAN", "program": "dft", "energy_above_hull_meV_per_atom": 0, "magnetic_order": "antiferromagnetic"}, "notes_on_the_results": {"notes": ["Every transition is moved up by 1.50 eV, which makes the least direct gap 3.26 eV, as in HSE06. The band gap in HSE06 is 3.10 eV, and without phonons nothing is absorbed between the two.", "The transition across r²SCAN's least direct gap is weak: its Kane energy 2|p|²/m is 0.02 eV, as a mean over polarisations (0.03 across c and 0.00 along c). No transition at that point up to 3.0 eV higher has a mean Kane energy of 1 eV.", "The polarisations' onsets lie close together: their spread, from where one reaches 1 per μm to where all do, is 0.07 eV.", "Up to 10 eV, the mean ε₂, smoothed, has peaks of 2.5 at 3.6 eV and 8.7 at 8.4 eV.", "Sunlight (AM1.5G) offers 1.3 mA/cm² above the band gap of 3.10 eV, of which a film 500 nm thick on a mirror, with no reflection at its front, absorbs 0.9. With only the radiative loss of a perfect absorber with that gap, a film's efficiency would be 2.3%.", "The order of its spins splits polarisations that the given structure makes alike, so the spread of the onsets is unsure, and the birefringence may owe something to that order.", "The remaining notes are on the crystal's structure and ground state.", "Without a U, the gap in r²SCAN of a compound with moments on an open d shell can be several times too narrow."]}, "run_times": {"this_property": ["HSE06 single point with band energies (14 atoms, 32 k-points, bands at 7 k-points, spin-polarised): 6.1 min on 16 vCPUs (AMD EPYC).", "r²SCAN single point with independent-particle optics, 2 runs (14 atoms, 128 k-points, spin-polarised): 30 s (1 k-point for the optics, 33 empty bands) and 12 min (66 empty bands) on 16 vCPUs (AMD EPYC).", "Together these used 5.0 vCPU-hours."]}}